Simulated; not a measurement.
{"what": "Modifying a surface, as before an etch: added I, on bare CoSi₂(111), ending in a Si–Co–Si trilayer", "coverage": "9 I atoms in the cell, which is 8.2 per nm², or 1 for each (1×1) cell of the unreconstructed face", "series": "The coverage changes, through 1, 4, 9 and 14 in the cell.", "method": "Plane-wave PAW DFT in our DFT code, with a smooth cutoff centred on 570 eV, a shifted 3×3 mesh, a dipole correction, and Gaussian smearing of 0.2 eV, extrapolated to zero. Slabs and gases were relaxed in r²SCAN+rVV10. RPBE and rev-vdW-DF2 are single points on the r²SCAN+rVV10 structures and lattice, and of those only rev-vdW-DF2 has dispersion. The cell keeps the untreated lattice, so a modified layer can be strained. Energies have no zero-point, thermal or spin–orbit terms, and none is a barrier. Each slab's energy had a search for lower electronic states, spin-polarised ones included. Each gas is the lowest of a few shapes, in each functional's own lowest spin, which needn't be the measured ground state.", "starting_surface": "Co₂₇Si₅₄, over 109.8 Å². The slab was cut from the bulk crystal, with 3 Si–Co–Si trilayers. The lowest is held at the bulk's places.", "search": "Basin hopping with short anneals, on the learned potentials PET-MAD-XS and PET-MAD-S (1.6), which have no spin, tried 15,793 structures, with the added atoms on the surface, in its bonds and beneath it. The lowest structures at a neighbouring coverage (after a further search) and with other added elements were also tried here, first on a learned potential. The surface's own atoms could move, but none was added or lost. A structure didn't count if a molecule had come off, if two like added atoms had bonded, if one lay among the held atoms, or if it stood over 6 Å above the starting top. DFT calculated 16 of them and relaxed 9, with PET-MAD-S choosing the optimiser's steps. DFT ranked them without spin, apart from the few that had a search for lower states. The lowest in this cell needn't be the real surface's form, nor one that it can reach.", "known_errors": "This surface's values haven't been checked against measurements. On elemental metals, r²SCAN+rVV10 overbound 14 measured adatoms by a mean 12% of their bonds (0.41 eV), and RPBE erred by 5%. Against nine measured enthalpies of reactions among main-group gases, the bare electronic energies were off by a mean 2% (0.16 eV) in r²SCAN+rVV10, 8% in RPBE, 5% in rev-vdW-DF2 and 2% in HSE06. Against four of tungsten's fluorides, which also lack spin–orbit coupling, r²SCAN+rVV10 overbound by a mean 7% (0.9 eV). Removal energies haven't been checked against measurements, and aren't etch rates. They can jump by several eV between coverages, with how well the hole heals. Of about 1,600 whose remaining atoms another calculation also reached, a fifth were over 10% lower with the rest in its lowest known form. RPBE's removal energies can be far below the others'. In one test each on Si, TiN and HfO₂, relaxing the slabs in RPBE at its own volume raised them by 1, 5 and 19% (up to 0.65 eV), which closed under a fifth of that difference. A second search, twice as hard and from another seed, ended over 0.05 eV a cell above or below the first in 3 of 78 plain overlayers, and in 33 of 76 rebuilt layers. Those 33 differed by a median 3% of the mean reaction energy (0.04 eV), and four by over 10%. On the same structures and one k-point, VASP differed from our DFT code by a mean 0.7% in both 173 reaction energies (0.01 eV) and 100 removal energies (0.03 eV). ", "lowest_structure_in_r²SCAN+rVV10": "The added atoms lie on the surface, and break none of its back bonds.", "reaction_energies_eV (negative is downhill)": [{"reaction": "1/2 I₂(g) → I(surface)", "mean_from_the_starting_surface": {"r²SCAN+rVV10": -1.44, "RPBE": -0.56, "rev-vdW-DF2": -1.2}, "methods_on_its_sign": "they agree", "mean_from_4_to_9_in_the_cell": {"r²SCAN+rVV10": -1.27, "RPBE": -0.23, "rev-vdW-DF2": -1.0}}, {"reaction": "I(g) → I(surface)", "mean_from_the_starting_surface": {"r²SCAN+rVV10": -2.49, "RPBE": -1.55, "rev-vdW-DF2": -2.31}, "methods_on_its_sign": "they agree"}, {"reaction": "HI(g) → I(surface) + 1/2 H₂(g)", "mean_from_the_starting_surface": {"r²SCAN+rVV10": -1.39, "RPBE": -0.52, "rev-vdW-DF2": -1.19}, "methods_on_its_sign": "they agree"}], "taking_off_an_atom": {"about": "The energy to take one atom of the surface into the gas, alone or with ligands from within 5 Å. PET-MAD-S ranked up to 12 unlike atoms that have enough within that reach, mostly with only their own and the nearest others, and DFT relaxed what the easiest of those left behind. That had no further search, so each value is an upper bound on its reaction's energy in this cell. A lone atom was taken from a modified site. Bonds and moves are net changes, since a like atom can drop into the hole. Only these products were tried.", "from_this_surface": [{"leaves_as": "Co(g)", "its_unpaired_electrons_in_r²SCAN+rVV10": 3, "energy_eV": {"r²SCAN+rVV10": 6.56, "RPBE": 5.81, "rev-vdW-DF2": 6.77}, "methods_on_the_sign": "they agree", "bonds_cut": {"Co–Si": 7, "Co–I": 1}, "atoms_tried": 1, "largest_move_of_the_rest_Å": 0.17}, {"leaves_as": "CoI₃(g)", "its_unpaired_electrons_in_r²SCAN+rVV10": 4, "energy_eV": {"r²SCAN+rVV10": 4.84, "RPBE": 1.63, "rev-vdW-DF2": 4.64}, "methods_on_the_sign": "they agree", "bonds_cut": {"Si–I": 3, "Co–I": 2, "Co–Si": 7}, "net_bonds_gained_by_the_rest": {"Si–Si": 2, "Co–Si": -2}, "its_ligands": "It had 1 of its 3 ligands, and took 2 from other atoms.", "atoms_tried": 1, "largest_move_of_the_rest_Å": 1.95}, {"leaves_as": "SiI₄(g)", "its_unpaired_electrons_in_r²SCAN+rVV10": 0, "energy_eV": {"r²SCAN+rVV10": 3.87, "RPBE": -0.33, "rev-vdW-DF2": 3.0}, "methods_on_the_sign": "they disagree, though the two with dispersion agree", "bonds_cut": {"Si–Si": 1, "Co–Si": 3, "Si–I": 3, "Co–I": 4}, "its_ligands": "It had 1 of its 4 ligands, and took 3 from other atoms.", "atoms_tried": 2, "largest_move_of_the_rest_Å": 1.34}], "from_the_starting_surface": [{"leaves_as": "Co(g)", "its_unpaired_electrons_in_r²SCAN+rVV10": 3, "energy_eV": {"r²SCAN+rVV10": 6.18, "RPBE": 5.77, "rev-vdW-DF2": 6.63}, "methods_on_the_sign": "they agree", "bonds_cut": {"Co–Si": 7}, "atoms_tried": 1, "largest_move_of_the_rest_Å": 0.15}]}, "the_modified_layer": {"about": "All in r²SCAN+rVV10, as means over each group. For the surface's own atoms, two numbers are the values before and after the modification. Bonds are judged by distance. A back bond joins two of the starting surface's atoms, other than H and terminal groups, and counts as broken once it's 25% longer or another atom has gone into it. ICOHP (more negative for a stronger covalent bond, and not a bond energy) and the bond order ICOBI come from our DFT code's own, still provisional projection, and compare only between bonds of the same elements. Bader's charges are left out where their basins are in doubt. Löwdin's depend on the projection, and show only trends.", "added_atoms": [{"atoms": "9 I, bonded to 1 Co and 1 Si", "height_over_those_Å": 2.35, "Bader_charge_e": -0.35, "Löwdin_charge_e": 0.02, "I–Co": {"length_Å": 2.666, "ICOHP_eV": -0.98, "ICOBI": 0.21}, "I–Si": {"length_Å": 2.574, "ICOHP_eV": -3.83, "ICOBI": 0.62}}], "lowest_and_highest_added_atom_over_the_starting_top_Å": [1.94, 1.94], "mean_distance_to_the_nearest_like_added_atom_Å": {"I": 3.75}, "the_surface's_atoms": [{"atoms": "9 Co, bonded to 1 I of the added atoms", "rise_Å": 0.04, "Bader_charge_e": [-1.02, -1.03], "change_of_Löwdin_charge_e": -0.02, "back_bonds_an_atom": {"before": 7.0, "kept": 7.0}, "kept_back_bonds": {"to": "Si", "length_Å": [2.287, 2.285], "ICOHP_eV": [-2.06, -1.93], "ICOBI": [0.352, 0.32]}}, {"atoms": "9 Si, bonded to 1 I of the added atoms", "rise_Å": -0.19, "Bader_charge_e": [0.41, 0.77], "change_of_Löwdin_charge_e": 0.12, "back_bonds_an_atom": {"before": 3.0, "kept": 3.0, "new": {"Si": 1.0}}, "kept_back_bonds": {"to": "Co", "length_Å": [2.264, 2.209], "ICOHP_eV": [-2.43, -2.37], "ICOBI": [0.438, 0.387]}}], "broken_back_bonds_in_the_cell": 0}, "levels_eV": {"work_function_before_and_after": {"r²SCAN+rVV10": [5.33, 4.08], "RPBE": [5.05, 3.85], "rev-vdW-DF2": [5.3, 4.18]}, "its_change": {"r²SCAN+rVV10": -1.25, "RPBE": -1.2, "rev-vdW-DF2": -1.12}}, "other_structures": {"others_that_r²SCAN+rVV10_relaxed_to_within_0.01_to_0.2_eV_a_cell": 1, "some_with_other_sites_or_bonds (which needn't be the next lowest)": [{"r²SCAN+rVV10_energy_above_this_one_eV_a_cell": 1.26, "added_atoms": "7 I bonded to 1 Co and 1 Si; 2 I bonded to 1 Si. Broken bonds of the surface's own: 3. New ones: 1."}]}, "structure": {"about": "Relaxed in r²SCAN+rVV10, in Cartesian Å, and without its 36 deepest atoms.", "cell": [[11.259, 0.0, 0.0], [-5.629, 9.75, 0.0], [0.0, 0.0, 27.0]], "added": ["I 0.64 6.13 11.53", "I -1.24 9.38 11.53", "I 2.51 2.88 11.53", "I 4.39 6.13 11.53", "I 2.51 9.38 11.53", "I 6.27 2.88 11.53", "I -3.12 6.13 11.53", "I -4.99 9.38 11.53", "I -1.24 2.88 11.53"], "others": ["Si 3.76 8.66 9.40", "Si 0.01 8.66 9.40", "Si 3.76 2.16 9.40", "Si 1.89 5.41 9.40", "Si 7.52 2.16 9.40", "Si 5.64 5.41 9.40", "Si -3.74 8.66 9.40", "Si 0.01 2.16 9.40", "Si -1.87 5.41 9.40", "Co 7.51 0.00 8.97", "Co 11.26 0.00 8.97", "Co 0.00 6.50 8.97", "Co 3.75 0.00 8.97", "Co 1.88 3.25 8.97", "Co 3.75 6.50 8.97", "Co 5.63 3.25 8.97", "Co 7.51 6.50 8.97", "Co 9.38 3.25 8.97", "Si 1.91 7.57 8.10", "Si 5.66 1.07 8.10", "Si 3.78 4.32 8.10", "Si 5.66 7.57 8.10", "Si 9.41 1.07 8.10", "Si 7.54 4.32 8.10", "Si -1.85 7.57 8.10", "Si 1.91 1.07 8.10", "Si 0.03 4.32 8.10", "Si -1.87 9.75 6.61", "Si 1.88 3.25 6.61", "Si 0.01 6.50 6.61", "Si 1.88 9.75 6.61", "Si 5.64 3.25 6.61", "Si 3.76 6.50 6.61", "Si -5.62 9.75 6.61", "Si -1.87 3.25 6.61", "Si -3.74 6.50 6.61", "Co -1.87 7.58 5.86", "Co 1.88 1.08 5.86", "Co 0.01 4.33 5.86", "Co 1.88 7.58 5.86", "Co 5.64 1.08 5.86", "Co 3.76 4.33 5.86", "Co 5.64 7.58 5.86", "Co 9.39 1.08 5.86", "Co 7.51 4.33 5.86"]}, "run_times": ["r²SCAN+rVV10 relaxation of the starting surface in our DFT code, with other functionals' single points (81 atoms): 1,165 s on 16 vCPUs (AMD EPYC).", "r²SCAN+rVV10 relaxations of a gas in our DFT code, with other functionals' single points, 7 runs (1 to 5 atoms): 29 to 7,127 s each on 8 vCPUs (AMD EPYC, Intel Xeon).", "relaxations with the treatment undone, on the learned potential PET-MAD-S (1.6): 14 s on 32 vCPUs (Intel Xeon 6975P-C).", "r²SCAN+rVV10 relaxations of the surfaces that products leave behind, in our DFT code, with other functionals' single points, 2 runs (80 to 86 atoms): 651 to 2,428 s each on 32 vCPUs (AMD EPYC, Intel Xeon).", "basin hopping on the learned potentials PET-MAD-XS and PET-MAD-S (1.6), 4 runs (90 atoms): 1,689 to 2,832 s each on 16 vCPUs (AMD EPYC, Intel Xeon).", "r²SCAN+rVV10 relaxations of a coverage's candidates in our DFT code, with other functionals' single points (90 atoms): 12,547 s on 32 vCPUs (Intel Xeon).", "relaxations with a learned potential, and not DFT, 2 runs (90 atoms): 2 to 3 s each on one shared H100."]}